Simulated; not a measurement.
{"formula": "Mn3Be2Si4", "space_group": "C2/c", "property": "orbital make-up of the electronic states", "method": {"name": "r²SCAN, with Löwdin's projections of the states", "program": "our DFT code", "known_error": "In our tests on 61 crystals, our DFT code and VASP agreed within 0.05 eV on a centre and 1 point on a share nine times in ten, but another choice of orbitals often changes a share by 10 to 60% of itself, and typically moves a centre by 0.1 eV, or by 0.3 for an early metal's d and 0.7 for a metal's p."}, "notes": ["Our DFT code projects the states on free atoms' orbitals, made orthogonal by Löwdin's method, and our own script averages over energy, so counts and shares are approximate.", "A shell's centre is the mean energy of the middle 80% of its filled states, over all its element's atoms, and its marks are the means around their 10% and 90% points. Its count includes its share of the bonds, so a formally empty shell has one too.", "Energies are from the Fermi level, and states are counted down to −12 eV, or −17 for Si 3p. A shell may have gaps between its marks, so its centre is a mean and needn't be a level. Weight in a distant band can pull a mark far out, and the centre too.", "Densities of states are of both spins, and are converged to about 5%, except beside narrow peaks and in dips. Those at the Fermi level are averaged over about 0.1 eV, so beside a steep edge they take in its tail.", "The rest of the states lies in shells that aren't named, such as most elements' outer s, or in no orbital, as between the atoms. Most metals' empty p shells aren't projected on, so their neighbours' counts and shares take in part of that weight.", "The remaining notes are on the crystal's structure and ground state.", "r²SCAN can give a metal moments that are too large, or that the real one lacks, and can choose the wrong order."], "caution": "The crystal's structure or ground state is in some doubt; see the notes after the results.", "structure": {"cell": {"a": 11.334, "b": 7.925, "c": 4.263, "beta": 101.16}, "sites": [["Mn", "4e", 0, 0.1233, 0.25], ["Mn", "8f", 0.1644, 0.3761, 0.0834], ["Be", "8f", 0.1044, 0.1251, 0.8073], ["Si", "8f", 0.0586, 0.3672, 0.5354], ["Si", "8f", 0.2132, 0.1189, 0.3535]], "relaxed_in": "r²SCAN", "starting_structure": "a calculated one from the Alexandria database"}, "values": {"filled_shells": {"Mn 3d": {"electrons_per_atom": 6.2, "centre_eV": -1.9, "lower_mark_eV": -4.6, "upper_mark_eV": -0.4}, "Si 3p": {"electrons_per_atom": 2.7, "centre_eV": -5.0, "lower_mark_eV": -10.0, "upper_mark_eV": -1.7}}, "states_at_the_fermi_level_per_eV_per_atom": 0.15, "mean_states_per_eV_per_atom_in_ranges_from_the_fermi_level": {"−1.5 to 0 eV": 0.66, "−0.3 to 0 eV": 0.44, "0 to 0.3 eV": 0.11, "0 to 1.5 eV": 0.32}, "shares_at_the_fermi_level_percent": {"Mn 3d": 86, "Si 3p": 5, "the rest": 9}, "states_at_the_fermi_level_per_eV_per_atom_of_its_element": {"Mn 3d": 0.38, "Si 3p": 0.016}}, "ground_state": {"method": "r²SCAN", "program": "our DFT code", "energy_above_hull_meV_per_atom": 47, "magnetic_order": "ferrimagnetic", "kind_of_order_is_decided_in_this_method": false}, "notes_on_the_results": {"notes": ["Within 1.5 eV of the Fermi level the density of states, per eV and atom and averaged over about 0.1 eV, is highest (0.94) at the lower end of that range. Within 1.5 eV of the Fermi level it is lowest (0.11) at +0.10 eV.", "The remaining notes are on the crystal's structure and ground state.", "The magnetic order is undecided, since the lowest states are too close to rank with confidence."]}, "run_times": {"this_property": ["Our DFT code, r²SCAN single point with density of states (18 atoms, 324 k-points, 1,600-point k-mesh for the density of states, spin-polarised): 6.4 min on 16 vCPUs (Intel Xeon)."]}}